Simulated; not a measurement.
{"formula": "CrF3", "space_group": "R-3c", "property": "relaxed structure and ground state", "method": {"name": "PBE0", "program": "dft", "in_general": "The crystal is relaxed with density functional theory in a plane-wave PAW code, using PBE0, a hybrid functional with a quarter of exact exchange, with spin. DFT starts from a learned potential's guess (PET-MAD or PET-OMat) where that lies near the starting structure, and from the starting structure too where the guess goes far. A few collinear magnetic orders are tried wherever a moment survives, and the relaxation keeps the starting symmetry unless such an order lowers it. All this is at 0 K, for perfectly ordered crystals, without zero-point energy, spin–orbit coupling, a Hubbard U or long-range dispersion forces. Here r²SCAN relaxes each crystal first and searches its magnetic orders. PBE0 then relaxes it again on a coarser k-mesh, and its energy is corrected to the usual mesh by the change that r²SCAN shows between the two. In HSE06, where we tested it, that leaves an error of about 2 meV per atom in an insulator, and up to 20 in a metal. Where both functionals give a crystal no moments and a gap of over 0.15 eV, and r²SCAN shows that the coarser mesh displaces its structure, that is corrected in the same way."}, "values": {"volume_Å3_per_atom": 12.43, "density_g_per_cm3": 3.64, "formation_energy_eV_per_atom": -3.062, "band_gap_eV": 6.02, "least_direct_gap_eV": 6.02, "magnetic_order": "antiferromagnetic", "net_spin_moment_μB_per_formula_unit": 0.0, "largest_atomic_spin_moment_μB": 2.42}, "structure": {"cell": {"a": 5.111, "c": 13.191}, "sites": [["Cr", "6b", 0, 0, 0], ["F", "18e", 0.4032, 0, 0.25]], "relaxed_in": "PBE0", "starting_structure": "a measured one from the Crystallography Open Database", "before_relaxation": {"space_group": "R-3c", "cell": {"a": 4.986, "c": 13.214}, "sites": [["Cr", "6b", 0, 0, 0], ["F", "18e", 0.3847, 0, 0.25]]}}, "measured": ["Measured at an unlisted temperature: a = 4.986 Å and c = 13.214 Å (Acta Crystallographica B, 2004; COD 2102652). The relaxed volume is 4.9% larger. In the measured cell, the relaxed fractional coordinates put every atom within 0.10 Å of its measured place."], "notes_on_the_results": {"notes": ["Relaxed CrF₃: space group R-3c, 8 atoms in the primitive cell, 12.43 Å³ per atom, 3.64 g/cm³", "Neighbours: Cr has 6 F at 1.91 Å [CrF₆ octahedron]. F has 2 Cr at 1.91 Å (150° apart). The shortest Cr–Cr distance is 3.68 Å.", "Formation energy: −3.062 eV per atom, from antiferromagnetic bcc Cr (space group Im-3m) and F₂ molecules.", "Magnetism: antiferromagnetic, with no net moment. Spins are opposed in all of the Cr–Cr pairs at 3.68 Å and in none at 5.11 Å. The spins form alternating (001) layers, 2.2 Å apart. The pairs that F bridges at over 140° are Cr–F–Cr at 3.68 Å (150°), all opposed. The moments within atomic spheres, whose radii are about 0.4 of each atom's shortest bond and so grow with it, are Cr ±2.42 μB. r²SCAN searched the magnetic orders from seven collinear starts, and its best with opposed spins was then relaxed in PBE0, as were parallel spins. In PBE0 it lies 21 meV per Cr below them. In r²SCAN itself, the best order with opposed spins lies 12.6 meV per Cr below parallel spins.", "r²SCAN had relaxed the crystal to 11.70 Å³ per atom.", "Band gap (PBE0): 6.02 eV, direct, at the zone-boundary point k = (0, 0.5, 1). The conduction bands are as low at Γ, to within 0.01 eV. On this structure r²SCAN's gap is 2.91 eV, and direct. Here k is in the reciprocal axes of the conventional cell."]}, "run_times": {"this_calculation": ["The learned potential PET-OMat, first guess at the structure, which DFT may not use (8 atoms): 12 s on 4 vCPUs (Intel Xeon).", "r²SCAN single point, 14 runs: from 3 s (8 atoms, 50 k-points, spin-polarised) to 13 s (8 atoms, 432 k-points, spin-polarised) on 4 vCPUs, summing to 97 s.", "r²SCAN relaxation, 2 runs (8 atoms, spin-polarised, 7 steps): 5 s (100 k-points) and 7 s (108 k-points) on 4 vCPUs (AMD EPYC).", "PBE0 single point, 3 runs (8 atoms, spin-polarised): from 6 s (4×4×4 k-mesh) to 14 s (50 k-points) on 16 vCPUs, summing to 27 s.", "PBEsol+U single point, 2 runs (8 atoms, 3×3×3 k-mesh, spin-polarised): 2 s each on 4 vCPUs (AMD EPYC).", "PBE0 single point, 2 runs (8 atoms, 50 k-points, spin-polarised): 21 to 41 s each on 16 vCPUs.", "PBE0 relaxation, 2 runs (8 atoms, 50 k-points, spin-polarised): 25 s (7 steps) and 27 s (8 steps) on 16 vCPUs (AMD EPYC).", "r²SCAN single point with band energies (8 atoms, 432 k-points, bands at 90 k-points, spin-polarised): 5 s on 16 vCPUs (AMD EPYC).", "r²SCAN single point with band energies (8 atoms, 432 k-points, bands at 11 k-points, spin-polarised): 7 s on 4 vCPUs (AMD EPYC).", "Together these used 48 vCPU-minutes."]}}